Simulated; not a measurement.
{"formula": "Y6Ag5Au", "space_group": "Cmmm", "property": "surface energy and work function", "of": {"face": "(1 0 0)", "termination": "Y6Ag5Au, with Y6Ag5Au at 2.56 Å beneath it as cut"}, "method": {"name": "r²SCAN on a slab", "program": "dft", "known_error": "In our r²SCAN tests, work functions were 0.2 eV too low on average and up to 0.7 (37 faces of 16 crystals), and five elements' mean surface energies within 21% of measurement; compounds' are untested."}, "notes": ["The surface stress is rough: in our test on one face of a metal, it went from 0.8 to 1.9 N/m with the mesh and the thickness.", "The cut breaks 18.0 Y–Ag (3.13 to 3.15 Å), 10.8 Y–Y (3.60 to 3.65 Å), 7.2 Ag–Ag (3.51 to 3.63 Å), 3.6 Ag–Au (3.67 Å) and 3.6 Y–Au (3.11 Å) bonds per nm², for the two new faces together.", "The slab is bare and stoichiometric. A learned potential (PET-OMat) chose its cut and starting positions, from which r²SCAN relaxed it. A reconstruction may have been missed, and no other thickness was tried.", "The values leave out spin–orbit coupling."], "values": {"surface_energy_J_per_m2": 1.08, "work_function_eV": 3.34, "tensile_surface_stress_averaged_over_directions_N_per_m": 1.0, "outer_atoms_move_out_from_slab_middle_A": {"Y": 0.01, "Ag": {"least": -0.26, "greatest": -0.15}, "Au": -0.33}}, "structure": {"cell": {"a": 5.11, "b": 15.344, "c": 7.238}, "sites": [["Y", "4k", 0, 0, 0.2539], ["Y", "8n", 0, 0.3352, 0.2507], ["Ag", "2b", 0.5, 0, 0], ["Ag", "4i", 0, 0.1662, 0], ["Ag", "4j", 0, 0.1715, 0.5], ["Au", "2c", 0.5, 0, 0.5]], "relaxed_in": "r²SCAN", "starting_structure": "a calculated one from the Alexandria database", "slab": {"atoms": 60, "thickness_A": 12.8, "surface_cell": {"a": 7.24, "b": 15.34, "gamma": 90.0}}}, "ground_state": {"method": "r²SCAN", "program": "dft", "energy_above_hull_meV_per_atom": 1, "magnetic_order": "none"}, "run_times": {"this_property": ["The learned potential PET-OMat, first guess at the structure, which DFT may not use (12 atoms): 10 s on 4 vCPUs (AMD EPYC).", "The learned potential PET-OMat, screening and relaxations of candidate slabs, 3 runs (at most 112 atoms): from 23 s (1 face) to 3.5 min (14 faces) on 16 vCPUs, summing to 4.8 min.", "r²SCAN relaxation in a fixed cell, 5 runs (cell with vacuum): from 21 s (24 atoms, 40 k-points, 4 steps) to 1.9 min (48 atoms, 24 k-points, 5 steps) on 16 vCPUs (AMD EPYC), summing to 4.2 min.", "r²SCAN single point, 9 runs: from 15 s (12 atoms, 1,089 k-points) to 85 s (48 atoms, 44 k-points, cell with vacuum) on 16 vCPUs (AMD EPYC), summing to 6.9 min.", "Together these used 4.3 vCPU-hours.", "These runs were for 5 cuts of its faces together."]}}